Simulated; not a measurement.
{"reaction": "[Bi(C₂H₃O₂)(H₂O)₆]²⁺ + C₂H₃O₂⁻ ⇌ [Bi(C₂H₃O₂)₂(H₂O)₅]⁺ + H₂O", "what": "Binding of C₂H₃O₂⁻, to give Bi(III) with 2 × acetate, at a net charge of +1", "ligand": {"name": "acetate", "as_a_neutral_molecule": "C₂H₄O₂", "SMILES_without_its_movable_protons,_and_with_its_donors_numbered": "[O-:1]C(C)=[O:2]"}, "about": "An equilibrium in water at 25 °C and infinite dilution, of the sort that decides what wet etches, cleans and polishes dissolve and keep in solution. A complex here has one central atom, and is given in its lowest form found, with whatever number of bound waters that has. Ions and ligands are crossed to fill series, so many of these species would really precipitate, polymerise or react further, or form too slowly to be seen, and none of that is considered.", "series": ["Binding of C₂H₃O₂⁻, to give M(III) with 2 × acetate, at a net charge of +1", "Binding of L, with a charge of −1, to give Bi(III) with 2 × L, at a net charge of +1", "Binding of C₂H₃O₂⁻, to give Bi(III) with n × acetate, at a net charge of +3 − n"], "method": {"solvent": "There are two models of the water, both inside a continuum. The fuller one gives each solute 12 explicit outer waters, beyond any that are bound to its centre. The other has no outer waters. The continuum has no hydrogen bonds, and hydrates small or highly charged ions too weakly, so without outer waters a reaction that neutralises charge is often too favourable by many powers of ten.", "structures": "The learned potential OrbMol-v2, with a cheap continuum and corrections from DFT, searched the number of bound waters, the donors, the protons' places, the shape and the conformation. The lowest forms were then relaxed in B3LYP-D4 by PySCF, in C-PCM water with SMD's radii, with def2-SVP on H to F, def2-TZVP on heavier atoms (less the main groups' f functions), and diffuse functions on N, chalcogens and halogens. They were ranked by their free energy in ωB97M-V, the main method, less 8 kJ/mol for each bound water, which is our estimate of its gain from outer waters. The lowest was given outer waters, as were any close second and any likely form with one or two more bound waters, which may last only among outer ones. The lowest of those was then taken, by that method and the potential's vibrations, or by DFT's own where those were in doubt. It's used in every method. The model with no outer waters uses the form from which that cluster was begun, which needn't be its own lowest. Except under its clusters, a species is described below as it is with no outer waters.", "outer_waters": "The learned potential searched about 250 arrangements of the outer waters on that form, and B3LYP-D4 relaxed the whole of the likeliest cluster in which the solute keeps its protons and ligands. Its vibrations are from one-sided differences of DFT's forces, less the potential's estimate of their anharmonic error. A solute X has the chemical potential of X(H₂O)₁₂, less that of (H₂O)₁₂ at a twelfth of the liquid's concentration. One minimum so stands for the liquid's many arrangements. Bound waters may come off as it relaxes, which leaves more than 12 outer ones, and those further ones are subtracted at water's own chemical potential. The solute's conformation isn't searched again among the waters, so it may keep an inner hydrogen bond that they would really open. A free ligand, or an ion with only water's ligands, usually has the mean of two or three independent searches. Any CCSD(T) value with outer waters is ωB97M-V's, plus what CCSD(T) changes in the reaction without them, in which each proton is for this counted as H₃O⁺ less H₂O. There is none if a species has another form among the waters.", "free_energies": "All methods share the terms for nuclear motion: a rigid rotor with B3LYP-D4's unscaled harmonic vibrations, from differences of its forces, with Grimme's free-rotor entropy for modes under about 100 cm⁻¹. Small imaginary wavenumbers, which waters' nearly free turns often give, count as real. The terms include the spin's multiplicity and the symmetry number, which for a complex and its clusters is that of its donors on the nearest ideal polyhedron, halved if it's chiral and its ligand isn't. A linear complex has the whole molecule's, if that is larger. Other forms, conformers and orbital degeneracy aren't counted. Solutes are at 1 mol/L, and water is the pure liquid.", "energies": "Final energies are single points by PySCF, in the def2-TZVPD basis with density fitting, in SMD's continuum of water at 25 °C, with SMD18's radii for Br and I and at least 2 Å for each metal. Elements past Kr have def2's scalar-relativistic core potentials, and there is no other relativity, no spin–orbit coupling and no counterpoise correction. The second continuum is C-PCM, with 1.2 times the van der Waals radii (1.32 Å for H, and at least 2.4 Å for metals) and no surface tensions. The values in a vacuum are on the same structures. There most ions with two or more negative charges don't bind their last electrons, which only the basis holds in.", "water": "With outer waters, a water molecule's chemical potential is the step from (H₂O)₁₂ to (H₂O)₁₃, by the means of about 16 searches of each. Without them, it's that of one molecule in the continuum, at 55.34 mol/L.", "properties": "Charges, spins and Wiberg's bond orders are of ωB97M-V's orbitals in SMD, in intrinsic atomic orbitals that are built on the free atoms' Hartree–Fock orbitals. The frontier levels are that calculation's too, where the lowest empty one is often a diffuse state, and the dipole is about the centre of mass.", "tests": "Of 464 species that were searched again with twice the starts, 13 came out over 14 kJ/mol lower with outer waters, which is 2.5 powers of ten in a constant, and 13 as much higher. The largest fall was 25 kJ/mol. Of 925 searches of outer waters on ions that had several, 1 ended over 25 kJ/mol above their middle one, or the lower of two. Such a stray is left out, but wouldn't be noticed in a complex with a ligand, which nearly always has only one. In 189 reactions with no outer waters, ωB97M-V/def2-QZVPPD was 2.9 kJ/mol from the main method on average (4.2% of their free energies' mean size). In 189 reactions with no outer waters, ωB97M-V by Psi4 was 0.9 kJ/mol from the main method on average (1.3% of their free energies' mean size).", "runs": "The runs below include those on rival forms, whose warnings needn't apply to the forms that are used."}, "doubts": ["Some of these results are doubtful; see the notes after them."], "results": [{"model": "with 12 outer waters", "equation": "[Bi(C₂H₃O₂)(H₂O)₆]²⁺ + C₂H₃O₂⁻ ⇌ [Bi(C₂H₃O₂)₂(H₂O)₅]⁺ + H₂O", "known_error": "Against 553 binding constants that were measured, or follow from measured constants, ωB97M-V's values with 12 outer waters were 2.5 powers of ten off on average (50% of their mean size), with a mean error of +1.8. The other methods' average misses were: PBE0-D3(BJ) 3.3, r²SCAN-D4 2.9, CCSD(T) 2.5 (on 131). Between like-charged cases that differ only in the ion or the ligand, the 2741 changes were off by 67% of their measured mean size, and 92% of the 1754 of a power of ten or more had the right sign. Within one oxidation state, the 2708 changes were off by 67% of their measured mean size, and 92% of the 1736 of a power of ten or more had the right sign. The check of ωB97M-V, whose marks were 2 powers of ten, 50% and 85%, was missed. For the 270 with a ligand that we class, like this one, as binding by one donor, the mean error was +0.3, with a standard deviation of 1.9. For the 137 with this case's charges, the mean error was +1.3, with a standard deviation of 2.0. For the 3 with this ion, the mean error was +3.4. For the 17 with this ligand, the mean error was +0.6, with a standard deviation of 1.3.", "scatter": "Independent searches of one solute's outer waters scatter by about 6 kJ/mol, which here is a standard deviation of about 1.5 in the value.", "log₁₀ K of binding": {"ωB97M-V": 5.1, "PBE0-D3(BJ)": 4.0, "r²SCAN-D4": 4.3}, "agreement": "The 3 methods agree in sign, and span 1.1, or 22% of ωB97M-V's value. They share the structures and the model of the water, whose errors aren't in that spread."}, {"model": "with no outer waters", "equation": "[Bi(C₂H₃O₂)(H₂O)₆]²⁺ + C₂H₃O₂⁻ ⇌ [Bi(C₂H₃O₂)₂(H₂O)₅]⁺ + H₂O", "known_error": "Against 553 binding constants that were measured, or follow from measured constants, ωB97M-V's values with no outer waters were 9.3 powers of ten off on average (185% of their mean size), with a mean error of +9.3. The other methods' average misses were: PBE0-D3(BJ) 10.0, r²SCAN-D4 10.1, LC-ωPBE-D3(BJ) 10.4, CCSD(T) 9.1 (on 188). Between like-charged cases that differ only in the ion or the ligand, the 2741 changes were off by 121% of their measured mean size, and 93% of the 1754 of a power of ten or more had the right sign. Within one oxidation state, the 2708 changes were off by 120% of their measured mean size, and 93% of the 1736 of a power of ten or more had the right sign. The check of ωB97M-V, whose marks were 2 powers of ten, 50% and 85%, was missed. For the 270 with a ligand that we class, like this one, as binding by one donor, the mean error was +6.9, with a standard deviation of 5.1. For the 137 with this case's charges, the mean error was +7.7, with a standard deviation of 4.2. For the 3 with this ion, the mean error was +9.9. For the 17 with this ligand, the mean error was +5.8, with a standard deviation of 2.4.", "log₁₀ K of binding": {"ωB97M-V": 8.2, "PBE0-D3(BJ)": 8.2, "r²SCAN-D4": 8.8, "LC-ωPBE-D3(BJ)": 7.6}, "agreement": "The 4 methods agree in sign, and span 1.2, or 15% of ωB97M-V's value. They share the structures and the model of the water, whose errors aren't in that spread.", "in_another_continuum": {"ωB97M-V in C-PCM": 14.9}}], "free_energy's_parts_kJ_per_mol": {"ωB97M-V energy in a vacuum": -880.5, "ωB97M-V SMD solvation": 807.8, "B3LYP-D4 nuclear motion, with spin and symmetry": 26.1, "total with no outer waters": -46.6, "ωB97M-V change to the model with outer waters": 17.7, "total with 12 outer waters": -28.9}, "species": [{"species": "[Bi(C₂H₃O₂)(H₂O)₆]²⁺", "spin": "singlet", "coordination_number": 8, "shape": "dodecahedral", "bonds_to_the_centre": [{"donor": "carboxyl O of C₂H₃O₂", "B3LYP-D4_lengths_Å": [2.41, 2.479], "ωB97M-V_bond_orders": [0.32, 0.26]}, {"donor": "H₂O", "B3LYP-D4_lengths_Å": [2.485, 2.519, 2.536, 2.55, 2.562, 2.638], "ωB97M-V_bond_orders": [0.25, 0.23, 0.22, 0.21, 0.2, 0.17]}], "ωB97M-V_charges_e": {"Bi": 1.81, "C₂H₃O₂": -0.6, "H₂O, on average": 0.13}, "most_positive_proton": {"on": "O", "ωB97M-V_charge_e": 0.435, "B3LYP-D4_bond_length_Å": 0.972}, "ωB97M-V_levels_eV": {"highest filled": -10.418, "lowest empty": 0.414}, "ωB97M-V_dipole_D": 10.81, "ωB97M-V_SMD_solvation_energy_kJ_per_mol": -901.6, "B3LYP-D4_zero_point_energy_kJ_per_mol": 508.7, "symmetry_number": 1, "searched": {"relaxations by the learned potential": 528, "constitutions ranked by DFT": 68, "forms that DFT began to relax": 14}, "other_forms": [{"form": "[Bi(C₂H₃O₂)(H₂O)₅]²⁺", "spin": "singlet", "shape": "capped trigonal prismatic", "donors": {"carboxyl O of C₂H₃O₂": 2, "H₂O": 5}, "free_energy_above_it_with_no_outer_waters_kJ_per_mol": {"ωB97M-V": 0.6, "PBE0-D3(BJ)": 1.8, "r²SCAN-D4": 3.6, "LC-ωPBE-D3(BJ)": -1.3}}, {"form": "[Bi(C₂H₃O₂)(H₂O)₇]²⁺", "spin": "singlet", "shape": "square antiprismatic", "donors": {"carboxyl O of C₂H₃O₂": 1, "H₂O": 7}, "free_energy_above_it_with_no_outer_waters_kJ_per_mol": {"ωB97M-V": 17.0, "PBE0-D3(BJ)": 15.7, "r²SCAN-D4": 14.7, "LC-ωPBE-D3(BJ)": 20.2}}], "forms_compared_with_outer_waters": {"about": "Each is from its own search, and as DFT left it. Their free energies are by ωB97M-V and the learned potential's vibrations, and are unsure by about 10 kJ/mol. ", "forms": [{"form": "[Bi(C₂H₃O₂)(H₂O)₆]²⁺", "spin": "singlet", "shape": "dodecahedral", "donors": {"carboxyl O of C₂H₃O₂": 2, "H₂O": 6}, "free_energy_kJ_per_mol": 0}, {"form": "[Bi(C₂H₃O₂)(H₂O)₇]²⁺", "spin": "singlet", "shape": "square antiprismatic", "donors": {"carboxyl O of C₂H₃O₂": 1, "H₂O": 7}, "free_energy_kJ_per_mol": 11}]}, "its_clusters_with_outer_waters": [{"hydrogen_bonds_given_to_the_outer_waters": 12, "hydrogen_bonds_taken_from_them": 5, "ωB97M-V_charge_on_them_e": 0.54, "B3LYP-D4_bonds_to_the_centre_Å": {"carboxyl O of C₂H₃O₂": [2.457, 2.619], "H₂O": [2.454, 2.514, 2.535, 2.571, 2.573, 2.578]}, "ωB97M-V_chemical_potential_less_that_with_no_outer_waters_kJ_per_mol": -13.8}]}, {"species": "C₂H₃O₂⁻", "spin": "singlet", "ωB97M-V_most_negative_donor's_charge_e": -0.8, "ωB97M-V_levels_eV": {"highest filled": -9.431, "lowest empty": 1.207}, "ωB97M-V_dipole_D": 5.56, "ωB97M-V_SMD_solvation_energy_kJ_per_mol": -301.2, "B3LYP-D4_zero_point_energy_kJ_per_mol": 126.5, "symmetry_number": 1, "searched": {"relaxations by the learned potential": 132, "constitutions ranked by DFT": 1, "forms that DFT began to relax": 1}, "its_clusters_with_outer_waters": [{"hydrogen_bonds_given_to_the_outer_waters": 0, "hydrogen_bonds_taken_from_them": 5, "ωB97M-V_charge_on_them_e": -0.38, "ωB97M-V_chemical_potential_less_that_with_no_outer_waters_kJ_per_mol": -10.3}, {"hydrogen_bonds_given_to_the_outer_waters": 0, "hydrogen_bonds_taken_from_them": 6, "ωB97M-V_charge_on_them_e": -0.39, "ωB97M-V_chemical_potential_less_that_with_no_outer_waters_kJ_per_mol": -15.6}, {"hydrogen_bonds_given_to_the_outer_waters": 0, "hydrogen_bonds_taken_from_them": 5, "ωB97M-V_charge_on_them_e": -0.39, "ωB97M-V_chemical_potential_less_that_with_no_outer_waters_kJ_per_mol": -14.6}]}, {"species": "[Bi(C₂H₃O₂)₂(H₂O)₅]⁺", "spin": "singlet", "coordination_number": 8, "shape": "distorted dodecahedral", "bonds_to_the_centre": [{"donor": "carboxyl O of C₂H₃O₂", "B3LYP-D4_lengths_Å": [2.323, 2.431, 2.459], "ωB97M-V_bond_orders": [0.4, 0.3, 0.28]}, {"donor": "H₂O", "B3LYP-D4_lengths_Å": [2.55, 2.555, 2.633, 2.668, 2.696], "ωB97M-V_bond_orders": [0.21, 0.22, 0.17, 0.16, 0.14]}], "ωB97M-V_charges_e": {"Bi": 1.77, "C₂H₃O₂, on average": -0.61, "H₂O, on average": 0.09}, "most_positive_proton": {"on": "O", "ωB97M-V_charge_e": 0.427, "B3LYP-D4_bond_length_Å": 0.972}, "ωB97M-V_levels_eV": {"highest filled": -10.12, "lowest empty": 0.472}, "ωB97M-V_dipole_D": 14.14, "ωB97M-V_SMD_solvation_energy_kJ_per_mol": -364.1, "B3LYP-D4_zero_point_energy_kJ_per_mol": 580.9, "symmetry_number": 0.5, "searched": {"relaxations by the learned potential": 220, "constitutions ranked by DFT": 32, "forms that DFT began to relax": 9}, "other_forms": [{"form": "[Bi(C₂H₃O₂)₂(H₂O)₄]⁺", "spin": "singlet", "shape": "dodecahedral", "donors": {"carboxyl O of C₂H₃O₂": 4, "H₂O": 4}, "free_energy_above_it_with_no_outer_waters_kJ_per_mol": {"ωB97M-V": -13.7, "PBE0-D3(BJ)": -12.3, "r²SCAN-D4": -11.2, "LC-ωPBE-D3(BJ)": -17.1}}, {"form": "[Bi(C₂H₃O₂)₂(H₂O)₃]⁺", "spin": "singlet", "shape": "capped trigonal prismatic", "donors": {"carboxyl O of C₂H₃O₂": 4, "H₂O": 3}, "free_energy_above_it_with_no_outer_waters_kJ_per_mol": {"ωB97M-V": -17.8, "PBE0-D3(BJ)": -16.7, "r²SCAN-D4": -12.3, "LC-ωPBE-D3(BJ)": -24.3}}], "B3LYP-D4_harmonic_wavenumbers_cm⁻¹": "26i 8 21 38 42 50 58 61 69 83 87 94 98 110 121 127 131 136 144 155 166 179 186 191 195 206 212 228 265 326 339 360 375 384 436 446 464 471 505 514 559 612 617 665 694 728 890 962 973 1017 1020 1046 1049 1336 1349 1393 1401 1408 1420 1433 1486 1520 1548 1563 1568 1574 1584 1612 3045 3048 3129 3135 3167 3174 3443 3555 3726 3749 3752 3790 3798 3810 3829 3831", "B3LYP-D4_atoms_Å": "Bi 0.000 0.000 0.000; O 0.856 2.155 -0.141; C 0.223 3.271 -0.015; C 1.027 4.515 -0.303; O -0.987 3.348 0.303; H 2.021 4.444 0.163; H 1.177 4.585 -1.393; H 0.503 5.414 0.044; O 2.336 -0.656 -0.142; C 2.574 -0.447 1.092; C 3.935 -0.732 1.656; O 1.636 -0.022 1.835; H 4.712 -0.516 0.910; H 4.106 -0.161 2.577; H 3.982 -1.808 1.895; O -0.701 -1.961 1.611; O 0.626 0.328 -2.450; O -2.108 1.180 -1.134; O -0.059 -2.276 -1.444; O -1.237 1.140 1.923; H -1.583 -2.304 1.397; H -0.768 -1.653 2.530; H 0.458 -0.537 -2.862; H 0.007 0.942 -2.879; H -2.930 0.819 -0.766; H -1.999 2.056 -0.704; H 0.540 -2.937 -1.060; H -0.937 -2.689 -1.413; H -1.368 2.031 1.518; H -2.127 0.766 2.027", "forms_compared_with_outer_waters": {"about": "Each is from its own search, and as DFT left it. Their free energies are by ωB97M-V and the learned potential's vibrations, and are unsure by about 10 kJ/mol. ", "forms": [{"form": "[Bi(C₂H₃O₂)₂(H₂O)₅]⁺", "spin": "singlet", "shape": "tricapped trigonal prismatic", "donors": {"carboxyl O of C₂H₃O₂": 4, "H₂O": 5}, "free_energy_kJ_per_mol": 0}, {"form": "[Bi(C₂H₃O₂)₂(H₂O)₄]⁺", "spin": "singlet", "shape": "dodecahedral", "donors": {"carboxyl O of C₂H₃O₂": 4, "H₂O": 4}, "free_energy_kJ_per_mol": 3}]}, "its_clusters_with_outer_waters": [{"its_form_in_this_cluster": {"form": "[Bi(C₂H₃O₂)₂(H₂O)₅]⁺", "spin": "singlet", "shape": "tricapped trigonal prismatic", "donors": {"carboxyl O of C₂H₃O₂": 4, "H₂O": 5}}, "hydrogen_bonds_given_to_the_outer_waters": 10, "hydrogen_bonds_taken_from_them": 7, "ωB97M-V_charge_on_them_e": 0.24, "B3LYP-D4_bonds_to_the_centre_Å": {"carboxyl O of C₂H₃O₂": [2.431, 2.526, 2.586, 2.614], "H₂O": [2.441, 2.526, 2.64, 2.662, 2.845]}, "ωB97M-V_chemical_potential_less_that_with_no_outer_waters_kJ_per_mol": -18.6}], "the_first_cluster's_B3LYP-D4_atoms_Å": "Bi 0.000 0.000 0.000; O 1.489 1.910 0.214; C 0.690 2.825 -0.170; C 1.138 4.259 -0.158; O -0.482 2.515 -0.525; H 0.859 4.690 0.818; H 2.228 4.334 -0.269; H 0.626 4.831 -0.943; O 2.405 -0.785 -0.540; C 2.685 -1.044 0.661; C 4.038 -1.555 1.059; O 1.798 -0.842 1.561; H 4.584 -1.945 0.191; H 4.605 -0.714 1.492; H 3.938 -2.326 1.835; O -1.453 -1.857 1.592; O 0.395 0.449 -2.366; O -2.585 0.225 -0.492; O 0.034 -2.463 -1.008; O -0.680 1.180 2.127; H -1.848 -2.496 0.960; H -0.780 -2.357 2.105; H 0.539 -0.391 -2.868; H -0.337 0.917 -2.855; H -3.004 0.212 0.399; H -2.796 1.109 -0.881; H 0.669 -3.047 -0.517; H -0.849 -2.885 -0.877; H -0.074 0.940 2.872; H -1.584 0.889 2.377; O 1.683 -4.116 0.386; H 1.442 -5.041 0.231; H 1.386 -3.922 1.304; O -3.196 0.045 2.202; H -3.968 -0.083 2.772; H -2.698 -0.809 2.183; O -2.872 2.649 -1.698; H -2.031 2.935 -1.273; H -3.534 3.329 -1.502; O -2.471 -3.411 -0.490; H -2.938 -2.897 -1.200; H -2.708 -4.343 -0.608; O -3.463 -1.653 -2.271; H -2.872 -1.566 -3.055; H -3.177 -0.935 -1.653; O 1.310 0.543 3.878; H 1.690 -0.019 3.168; H 1.112 -0.067 4.604; O -1.572 1.484 -3.869; H -2.230 1.846 -3.240; H -1.877 0.589 -4.130; O -1.819 -1.249 -4.460; H -0.892 -1.540 -4.304; H -2.082 -1.639 -5.307; O 3.405 -1.804 -2.893; H 3.154 -1.411 -2.024; H 3.936 -1.123 -3.332; O 0.750 -3.042 2.763; H 1.262 -2.229 2.552; H 0.942 -3.257 3.688; O 0.714 -2.001 -3.563; H 1.699 -1.975 -3.538; H 0.462 -2.327 -2.662; O -6.047 -1.097 -3.074; H -6.019 -0.215 -3.473; H -5.116 -1.276 -2.799"}], "notes_on_the_results": {"doubts": ["[Bi(C₂H₃O₂)(H₂O)₆]²⁺: In a cluster with outer waters: It has an imaginary wavenumber of 115i cm⁻¹, which was counted as real, so it may not be a minimum."]}, "run_times": ["a search by a learned potential (OrbMol-v2, with a cheap continuum), with single points by B3LYP-D4 in C-PCM water in PySCF, 3 runs (3 to 26 atoms): 18 to 560 s each on 8 vCPUs (AMD EPYC, Intel Xeon).", "relaxation of the likeliest forms by B3LYP-D4 in C-PCM water, in PySCF, 3 runs (26 to 29 atoms): 621 to 1,332 s each on 8 vCPUs (AMD EPYC, Intel Xeon).", "a search by a learned potential (OrbMol-v2, with a cheap continuum), with single points and forces by B3LYP-D4 in C-PCM water in PySCF, 2 runs (26 to 29 atoms): 790 to 991 s each on 8 vCPUs (AMD EPYC).", "relaxation of the likeliest forms by B3LYP-D4 in C-PCM water, in PySCF, 2 runs (3 to 7 atoms): 17 to 29 s each on 4 vCPUs (AMD EPYC).", "vibrations by B3LYP-D4 in C-PCM water, in PySCF, 2 runs (3 to 7 atoms): 5 to 31 s each on 4 vCPUs (AMD EPYC).", "def2-TZVPD single points in PySCF, in four functionals in SMD water, and in ωB97M-V also in C-PCM and a vacuum, 9 runs (3 to 26 atoms): 11 to 1,235 s each on 4 vCPUs (AMD EPYC, Intel Xeon).", "def2-TZVPD single points in PySCF, in four functionals in SMD water, and in ωB97M-V also in C-PCM and a vacuum, 5 runs (27 to 33 atoms): 676 to 1,135 s each on 8 vCPUs (AMD EPYC, Intel Xeon).", "vibrations by B3LYP-D4 in C-PCM water, in PySCF, 6 runs (23 to 30 atoms): 574 to 1,405 s each on 16 vCPUs (AMD EPYC, Intel Xeon).", "a search of outer waters by a learned potential (OrbMol-v2, with a cheap continuum), 7 runs (43 to 66 atoms): 577 to 2,134 s each on 32 vCPUs (AMD EPYC, Intel Xeon).", "relaxation with outer waters by B3LYP-D4 in C-PCM water, in PySCF, 4 runs (43 to 62 atoms): 378 to 1,338 s each on 16 vCPUs (AMD EPYC).", "def2-TZVPD single points in PySCF, in three functionals in SMD water, 4 runs (62 to 66 atoms): 956 to 1,281 s each on 32 vCPUs (AMD EPYC, Intel Xeon).", "relaxation with outer waters by B3LYP-D4 in C-PCM water, in PySCF, 3 runs (63 to 66 atoms): 889 to 1,214 s each on 32 vCPUs (AMD EPYC, Intel Xeon).", "vibrations with outer waters by B3LYP-D4 in C-PCM water, in PySCF, 10 runs (43 to 66 atoms): 1,061 to 5,990 s each on 32 vCPUs (AMD EPYC, Intel Xeon).", "def2-TZVPD single points in PySCF, in three functionals in SMD water, 3 runs (43 atoms): 897 to 1,159 s each on 8 vCPUs (AMD EPYC).", "a search by a learned potential (OrbMol-v2, with a cheap continuum), with single points and forces by B3LYP-D4 in C-PCM water in PySCF (33 atoms): 919 s on 16 vCPUs (AMD EPYC).", "relaxation of the likeliest forms by B3LYP-D4 in C-PCM water, in PySCF (33 atoms): 955 s on 16 vCPUs (Intel Xeon)."]}